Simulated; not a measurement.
{"material": "amorphous Hf₈₂La₉Sc₉ oxide", "family": "amorphous high-κ oxides", "design": {"base": "Hf", "second": "Sc", "second_percent": 9, "third": "La", "third_percent": 9, "fourth": null, "fourth_percent": 0, "nitrogen": 0}, "nominal_atomic_percent": {"Hf": 28.18, "La": 3.09, "O": 65.64, "Sc": 3.09}, "method": "One cell of this glass, which learned potentials quenched from the melt and DFT then relaxed. One cell's values scatter about the glass's. Springs kept the hot anions from pairing. So fast a quench leaves more disorder than a real glass has, and the composition may really crystallise or unmix. VASP then calculated the cells in r²SCAN+rVV10 at one k-point, without spin. A cell counts as relaxed if no force is over 0.15 eV/Å. A learned potential proposes how the ions follow a strain or a field, and directions in which it slides are pinned. That can leave one cell's modulus a fifth too high. The moduli are Voigt's averages, an upper bound. Neighbours are counted within 1.32 times the cation's usual distance to its three nearest anions, and their means are over the cations. The mean bond length averages each kind of bond's median. The formation energy is from the elements' crystals and molecules, whose runs had their own cutoff and k-meshes, with no correction. The electrons' responses are plain r²SCAN's. The spectrum is of independent electrons on a finer mesh, with the empty bands raised by HSE06's shift. Tauc's line is fitted where α is 30,000 to 200,000 per cm, and no gap is given where it ends well below the cells' lowest transitions. The index is at 633 nm, from ε∞ in a finite field, with that spectrum's dispersion.", "check_against_measurements": {"summary": "Against measurements on dense films and bulk glasses of oxides and oxynitrides, this method's mean error, and its root-mean-square error in a change, were: density 1% low and 5% (45 cases); Young's modulus 18% low and 21% (29 cases); index 1% high and 3% (34 cases); dielectric constant κ 3% low and 37% (76 cases); Tauc gap 13% low and 23% (31 cases, and 1 with no value). Over amorphous materials of all sorts, they were 1% high and 2% for 50 bond lengths, and 1% high and 13% for 53 coordination numbers. No formation energy or thermal conductivity was compared.", "properties": {"density": {"bar": "met", "least_change_taken_as_resolved": "12%"}, "Young's modulus": {"bar": "missed, with an error in a change of 21% (23% among films), against a bar of 11% and 64% for predicting no change", "least_change_taken_as_resolved": "26%"}, "refractive index": {"bar": "missed, with an error in a change of 4.1% among films, against a bar of 3.5% and 19% for predicting no change", "least_change_taken_as_resolved": "7%"}, "dielectric constant κ": {"bar": "missed, with an error in a change of 37% (45% among films), against a bar of 15% and 90% for predicting no change", "least_change_taken_as_resolved": "57%"}, "Tauc gap": {"bar": "missed, with an error in a change of 23%, against a bar of 9% and 39% for predicting no change", "least_change_taken_as_resolved": "26%"}, "mean bond length": {"bar": "missed, with an error in a change of 2.7% among films, against a bar of 2% and 22% for predicting no change", "least_change_taken_as_resolved": "4%"}, "mean coordination number": {"bar": "missed, with an error in a change of 13% (15% among films), against a bar of 10% and 69% for predicting no change", "least_change_taken_as_resolved": "17%"}}}, "atoms_in_the_cell": {"Hf": 28, "La": 3, "O": 65, "Sc": 3}, "density_g_per_cm3": 8.875, "youngs_modulus_gpa": 128.787, "mean_coordination": 6.588, "mean_bond_length_angstrom": 2.143, "formation_energy_ev_per_atom": -3.738, "static_dielectric_constant": 22.485, "refractive_index": 2.101, "tauc_gap_ev": 5.381, "bulk_modulus_gpa": 133.572, "shear_modulus_gpa": 48.08, "electronic_dielectric_constant": 4.287, "hse06_gap_between_levels_at_gamma_ev": 5.145, "failures": [], "structure_from_the_learned_potential": {"cubic_cell_side_angstrom": 10.742, "positions_angstrom": {"Hf": [[3.234, 1.484, 2.819], [6.984, 5.696, 7.724], [2.158, 10.069, 5.219], [7.808, 7.148, 5.0], [5.191, 9.321, 2.879], [9.765, 6.479, 9.671], [3.819, 4.461, 9.041], [0.342, 0.572, 1.678], [8.164, 9.07, 0.874], [0.341, 10.425, 8.991], [7.037, 0.728, 9.818], [6.91, 3.922, 10.308], [4.54, 6.954, 0.318], [10.15, 8.217, 6.65], [1.451, 4.749, 0.971], [1.795, 2.153, 6.691], [8.497, 1.915, 7.449], [4.143, 3.946, 5.767], [9.827, 1.632, 4.41], [4.308, 4.598, 2.385], [10.296, 4.751, 6.697], [10.005, 8.773, 3.54], [0.218, 2.888, 9.52], [9.43, 4.046, 2.472], [4.769, 7.259, 5.864], [5.789, 8.75, 8.759], [6.601, 1.476, 2.24], [1.559, 8.066, 1.122]], "La": [[5.441, 0.593, 5.87], [1.521, 6.184, 4.444], [2.449, 7.727, 8.111]], "O": [[8.656, 7.149, 0.471], [7.981, 2.616, 3.146], [2.931, 8.009, 5.353], [1.412, 1.352, 8.586], [8.189, 3.998, 6.914], [2.857, 6.153, 1.609], [0.678, 6.565, 0.126], [10.582, 2.314, 2.578], [6.479, 10.721, 3.572], [10.533, 1.102, 10.555], [3.16, 2.485, 4.778], [9.704, 3.761, 4.718], [10.376, 3.898, 0.489], [8.108, 5.333, 9.357], [4.706, 0.366, 1.753], [5.932, 6.852, 9.506], [8.185, 8.109, 2.9], [0.718, 6.631, 6.742], [8.198, 2.525, 9.438], [5.205, 10.691, 9.632], [1.062, 7.984, 2.982], [8.563, 8.915, 5.548], [3.942, 10.369, 4.144], [9.648, 0.016, 3.251], [6.361, 5.573, 5.68], [1.132, 9.483, 7.379], [4.06, 8.533, 9.798], [9.887, 6.97, 4.686], [2.637, 3.481, 2.101], [7.992, 5.441, 3.621], [10.463, 2.776, 7.456], [7.553, 9.432, 9.695], [8.176, 1.584, 5.523], [10.353, 9.284, 1.336], [2.046, 3.674, 9.981], [7.839, 0.334, 1.002], [9.4, 0.282, 8.162], [3.913, 5.35, 4.283], [0.324, 5.193, 2.614], [3.545, 8.66, 1.522], [6.553, 7.613, 7.061], [1.664, 9.448, 10.335], [1.43, 4.158, 6.025], [10.125, 8.223, 8.778], [4.839, 4.604, 0.195], [2.284, 0.962, 1.053], [4.493, 8.861, 7.168], [5.454, 6.229, 2.044], [3.079, 0.529, 6.501], [0.597, 1.048, 5.538], [4.002, 5.749, 7.141], [5.098, 2.802, 2.82], [3.113, 6.172, 9.735], [5.864, 7.993, 4.335], [1.66, 0.241, 3.34], [0.365, 9.176, 5.138], [10.653, 4.902, 8.706], [3.465, 3.139, 7.526], [5.817, 4.191, 8.561], [7.83, 4.563, 1.22], [6.222, 8.515, 1.215], [6.202, 2.168, 0.295], [8.833, 6.448, 6.916], [5.782, 2.9, 5.603], [6.766, 0.889, 7.785]], "Sc": [[7.517, 3.788, 4.966], [3.62, 10.342, 0.113], [7.402, 6.413, 1.953]]}}, "structure_relaxed_by_dft": {"cubic_cell_side_angstrom": 10.723, "positions_angstrom": {"Hf": [[3.23, 1.5, 2.798], [6.963, 5.681, 7.715], [2.144, 10.064, 5.211], [7.781, 7.141, 4.998], [5.181, 9.303, 2.867], [9.742, 6.457, 9.641], [3.797, 4.457, 9.019], [0.337, 0.564, 1.688], [8.17, 9.033, 0.873], [0.31, 10.397, 9.007], [7.119, 0.713, 9.79], [6.883, 3.914, 10.293], [4.548, 6.952, 0.312], [10.132, 8.202, 6.648], [1.443, 4.742, 0.95], [1.775, 2.147, 6.69], [8.462, 1.95, 7.426], [4.107, 3.943, 5.758], [9.809, 1.636, 4.402], [4.292, 4.595, 2.375], [10.271, 4.75, 6.659], [9.99, 8.744, 3.537], [0.169, 2.877, 9.497], [9.42, 4.045, 2.463], [4.764, 7.244, 5.852], [5.8, 8.75, 8.74], [6.597, 1.467, 2.225], [1.575, 8.035, 1.104]], "La": [[5.412, 0.59, 5.859], [1.526, 6.193, 4.444], [2.456, 7.752, 8.098]], "O": [[8.663, 7.113, 0.481], [7.975, 2.61, 3.142], [2.926, 7.995, 5.376], [1.367, 1.349, 8.573], [8.159, 4.008, 6.894], [2.852, 6.145, 1.596], [0.672, 6.547, 0.106], [10.556, 2.31, 2.572], [6.459, 10.707, 3.573], [10.503, 1.099, 10.557], [3.148, 2.469, 4.758], [9.697, 3.755, 4.719], [10.339, 3.898, 0.49], [8.075, 5.324, 9.351], [4.706, 0.372, 1.748], [5.925, 6.836, 9.471], [8.169, 8.086, 2.897], [0.719, 6.613, 6.744], [8.228, 2.556, 9.427], [5.271, 10.654, 9.648], [1.058, 7.964, 2.957], [8.561, 8.907, 5.527], [3.926, 10.315, 4.14], [9.651, 0.003, 3.266], [6.334, 5.569, 5.666], [1.099, 9.492, 7.368], [4.077, 8.535, 9.783], [9.86, 6.935, 4.694], [2.63, 3.467, 2.083], [7.969, 5.426, 3.629], [10.432, 2.767, 7.402], [7.58, 9.382, 9.676], [8.153, 1.594, 5.506], [10.339, 9.266, 1.316], [2.012, 3.675, 9.949], [7.853, 0.311, 1.023], [9.316, 0.32, 8.248], [3.902, 5.35, 4.275], [0.333, 5.185, 2.608], [3.549, 8.655, 1.516], [6.556, 7.601, 7.028], [1.673, 9.414, 10.285], [1.444, 4.152, 6.01], [10.114, 8.225, 8.783], [4.819, 4.585, 0.194], [2.279, 0.947, 1.042], [4.509, 8.873, 7.15], [5.447, 6.214, 2.034], [3.069, 0.533, 6.504], [0.597, 1.017, 5.527], [3.989, 5.74, 7.138], [5.1, 2.807, 2.805], [3.102, 6.176, 9.724], [5.852, 7.974, 4.318], [1.663, 0.257, 3.335], [0.391, 9.104, 5.126], [10.599, 4.868, 8.68], [3.446, 3.125, 7.519], [5.799, 4.177, 8.541], [7.805, 4.55, 1.221], [6.215, 8.479, 1.206], [6.229, 2.139, 0.279], [8.823, 6.444, 6.936], [5.756, 2.904, 5.588], [6.743, 0.913, 7.772]], "Sc": [[7.479, 3.78, 4.942], [3.632, 10.345, 0.096], [7.39, 6.398, 1.957]]}}, "run_times": ["melt and quench on the learned potential PET-MAD-S 1.6 (with VASP's single points, to correct its pressure), 6 runs (99 atoms): 7,396 to 13,475 s each on 4 vCPUs (AMD EPYC).", "r²SCAN+rVV10 relaxation in VASP, 6 runs (99 atoms): 337 to 2,675 s each on 16 vCPUs (AMD EPYC, Intel Xeon).", "r²SCAN response to a field in VASP, 4 runs (99 atoms): 1,622 to 4,095 s each on 16 vCPUs (AMD EPYC, Intel Xeon).", "r²SCAN+rVV10 force constants in VASP, 4 runs (99 atoms): 887 to 1,207 s each on 16 vCPUs (AMD EPYC).", "r²SCAN+rVV10 elastic constants in VASP, 6 runs (99 atoms): 1,161 to 3,450 s each on 16 vCPUs (AMD EPYC, Intel Xeon).", "HSE06 levels in VASP, 4 runs (99 atoms): 214 to 532 s each on 16 vCPUs (AMD EPYC, Intel Xeon).", "r²SCAN optical spectrum in VASP, 4 runs (99 atoms): 625 to 969 s each on 16 vCPUs (AMD EPYC, Intel Xeon)."]}